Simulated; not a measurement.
{"formula": "La3RhGa", "space_group": "C2/m", "property": "relaxed structure and formation energy", "method": {"name": "r²SCAN", "program": "dft", "known_error": "On alloys and other crystals with few anions or none in our tests, it missed measured formation enthalpies by 0.05 eV per atom and volumes by 1.5% on average. Its competing phases and elements may have used any of our builds. Put on one zero, their energies agreed within 0.13 meV per atom in nine of ten, but about one magnetic run in fifty ended in another state."}, "notes": ["A learned potential took the relaxation's first steps, and DFT finished it. No distortion of lower symmetry was looked for, except any that an order of spins or orbitals brings, so the crystal may be unstable against one.", "The hull is built from a list of measured and predicted phases of these elements, in the same method. Most of those were relaxed by a learned potential and then loosely by DFT, which in a few left the potential's cell as it was.", "In our tests the cohesive energies of 22 transition metals missed by 0.4 eV per atom on average, and a compound carries its elements' errors in proportion.", "The states at the Fermi level are averaged over about 0.1 eV.", "A label such as La1 counts that element's sites, in the structure's order.", "The formation energy is relative to double hcp La, fcc Rh and α-Ga.", "Our list of phases has no other structure of this formula, so none was compared."], "caution": "Some of these results are doubtful; see the notes after them.", "structure": {"cell": {"a": 14.794, "b": 4.542, "c": 10.199, "beta": 122.2}, "sites": [["La", "4i", 0.095, 0, 0.4416], ["La", "4i", 0.3364, 0, 0.1794], ["La", "4i", 0.3678, 0, 0.8071], ["Rh", "4i", 0.2753, 0, 0.4204], ["Ga", "4i", 0.0655, 0, 0.931]], "relaxed_in": "r²SCAN", "before_relaxation": {"source": "a calculated one from the Alexandria database", "space_group": "C2/m", "cell": {"a": 14.833, "b": 4.528, "c": 10.25, "beta": 122.56}, "sites": [["La", "4i", 0.0927, 0, 0.4405], ["La", "4i", 0.3363, 0, 0.1817], ["La", "4i", 0.368, 0, 0.8072], ["Rh", "4i", 0.2734, 0, 0.418], ["Ga", "4i", 0.0673, 0, 0.9301]]}}, "values": {"formation_energy_eV_per_atom": -0.567, "energy_above_hull_meV_per_atom": 78, "cohesive_energy_eV_per_atom": 4.58, "band_gap_eV": 0.0, "states_at_fermi_level_per_eV_per_atom": 0.76, "unenhanced_sommerfeld_coefficient_mJ_per_K2_per_mol_of_atoms": 1.79, "density_g_per_cm3": 6.75, "volume_Å3_per_atom": 28.99, "magnetic_order": "ferrimagnetic", "kind_of_order_is_decided_in_this_method": false, "net_moment_μB_per_formula_unit": 0.15, "dimensions_of_bonding": 3, "is_polar": false, "nearest_neighbours_Å": {"La–Rh": 2.79, "Ga–Ga": 2.94}, "neighbours": {"La1": "3 Rh (1 at 2.79 and 2 at 2.82 Å), 1 Ga at 3.23 Å and 8 La at 3.59 to 4.12 Å", "La2": "1 Rh at 3.04 Å, 3 Ga (2 at 3.21 and 1 at 3.41 Å) and 9 La at 3.84 to 4.12 Å", "La3": "3 Rh (2 at 3.13 and 1 at 3.42 Å), 4 Ga (2 at 3.23 and 2 at 3.37 Å) and 6 La at 3.66 to 3.84 Å", "Rh": "7 La at 2.79 to 3.42 Å and 2 Rh at 3.11 Å", "Ga": "1 Ga at 2.94 Å and 8 La at 3.21 to 3.41 Å"}, "lowest_mixture_of_other_formulas": [{"formula": "LaGa", "space_group": "Cmcm", "share_of_atoms": 0.4, "formation_energy_eV_per_atom": -0.69, "structure_is_from": "the Materials Project"}, {"formula": "La7Rh3", "space_group": "P6_3mc", "share_of_atoms": 0.333, "formation_energy_eV_per_atom": -0.572, "structure_is_from": "the Materials Project"}, {"formula": "La5Rh3", "space_group": "P-1", "share_of_atoms": 0.267, "formation_energy_eV_per_atom": -0.67, "structure_is_from": "Alexandria"}], "energy_above_that_mixture_meV_per_atom": 78}, "notes_on_the_results": {"notes": ["The magnetic order is undecided, since a rougher run with opposed spins, which are slight within the atomic spheres, ended near or below parallel spins and wasn't followed up. DFT often gives a metal weak moments that the real one lacks, so this one's may not be real."]}, "run_times": {"relaxation_and_ground_state": ["The learned potential PET-MAD, first guess at the structure, which DFT may not use (10 atoms): 14 s on 4 vCPUs (AMD EPYC).", "r²SCAN single point, 2 runs (10 atoms): 21 s (120 k-points, light settings) and 33 s (36 k-points, spin-polarised) on 4 vCPUs (Intel Xeon).", "r²SCAN single point, 11 runs: from 14 s (10 atoms, 144 k-points, spin-polarised, light settings) to 12 min (20 atoms, 72 k-points, spin-polarised, light settings) on 16 vCPUs (Intel Xeon), summing to 25 min.", "r²SCAN relaxation, 3 runs (10 atoms, 144 k-points): from 39 s (6 steps) to 69 s (spin-polarised, 7 steps) on 16 vCPUs (Intel Xeon), summing to 2.6 min.", "r²SCAN single point with band energies (10 atoms, 300 k-points, bands at 225 k-points, spin-polarised): 1.9 min on 16 vCPUs (Intel Xeon).", "Together these used 7.9 vCPU-hours."]}}